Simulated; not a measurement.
{"property": "capture of carriers at a defect's level", "host": "wurtzite GaN", "formula": "GaN", "space_group": "P6_3mc", "defect": "Cd on a site of Ga next to Ge on a site of Ga", "symbol": "Cd_Ga–Ge_Ga", "level": "(+1/0)", "series": ["Capture at the levels of Cd_Ga–Ge_Ga in wurtzite GaN", "Capture at the (+1/0) level of Cd_Ga in wurtzite GaN, alone and with a neighbouring defect", "Capture at the (+1/0) level of Ge_Ga in wurtzite GaN, alone and with a neighbouring defect"], "method": "Every value is calculated by DFT, and not measured, in our plane-wave PAW DFT code. Each is under its method's name: the screened hybrid HSE06; DD-r²SCAN, which is r²SCAN with a share of 1/ε∞ = 0.184 of unscreened exact exchange; the middle-range hybrid HISS; or plain r²SCAN, whose gap is too narrow. The cell has 156 sites, on r²SCAN's lattice, with one mean-value k-point and smooth cutoffs centred on 480 eV (HSE06 and HISS) and 510 eV (DD-r²SCAN and r²SCAN). Each charge's start came from a search of many sites, shapes and spins in r²SCAN and HSE06, on an earlier build. HSE06 relaxed those starts. To find two states that a downhill path joins, one charge's structure is then given the other charge and relaxed. Each method relaxed both states at those spins, and followed each along the line through the minima, with closed shells kept unpolarised. Lower electronic states were searched for at both minima's structures, and not at the other points. The points take a looser SCF tolerance than the default, which moved a test's energy by under 0.2 meV. Where the carrier leaves its orbital on the defect, the difference of the two curves is extended as a straight line. Levels have Kumagai and Oba's correction (Phys. Rev. B 89, 195205), and count from that method's own band edges. The ions beyond the cell are added, as a second vibration that a point charge displaces, to the relaxation energies, Huang–Rhys factors, light, barriers and cross-sections. Cross-sections follow Alkauskas, Yan and Van de Walle (Phys. Rev. B 90, 075202), on each method's anharmonic curves. All take HSE06's electron–phonon coupling with the bands within 26 meV of the edge, uncorrected for the cell's charge, and a point charge's Sommerfeld factor at HSE06's harmonic mean mass. That analysis is by our own code. There is no spin–orbit coupling, dispersion term, vibrational entropy or narrowing of the gap by vibrations.", "lab_check": {"result": "This kind missed most of the marks that were set before it was compared with measurements. Only its levels passed. The figures are HSE06's, mostly for Si, Ge and GaN, and no gate oxide or silicon nitride was checked.", "levels": "Passed in HSE06 and DD-r²SCAN, and missed in the other two. 55 of 57 were found, and missed by 0.13 eV on average (10% of the gap), and by up to 0.67. DD-r²SCAN's missed by 0.13, HISS's by 0.18 and r²SCAN's by 0.28. Differences within a host missed by 0.14 eV, which is 90% of their mean size, though those over 0.2 eV had the right sign in 93% of pairs. The only three in oxides (Ga₂O₃ and ZnO) were all about 0.4 eV too shallow (34 to 71% of their depth). HSE06's gaps of GaN and AlN are 8% too narrow, and the other hybrids' 5 to 16% too wide. Oxides' gaps may be further off.", "relaxation_energies": "Missed. 20 were too large by 0.17 eV on average (53% of the measured mean), as an offset and not a factor, and the other hybrids' were larger still. In GaN about 0.07 eV of that comes from how the measured ones are defined. Changes within a host were good to 28%, and those over 0.1 eV had the right sign in 96% of pairs. Ten phonon energies were 37% too low, largely as they leave out the ions beyond the cell.", "light": "Missed. All 16 energies were too low, by 0.45 eV on average (17%; DD-r²SCAN's missed by 12% and HISS's by 11%) and by up to 1.3 in ZnO, though changes over 0.2 eV within a host all had the right sign. Ten widths in GaN were within 11% on average, but their order was unreliable.", "cross_sections": "Missed badly. 30 of 44 got a value. The 16 that release under three times their relaxation energy were off by a median factor of 10, and by up to 10⁵. The other 14 were off by a median factor of about 6,000, and by up to 10¹⁰ or more, nearly all too low, as were all 7 at attractive centres.", "barriers": "Missed. The cross-sections' own had a value for only 11, which missed by 0.02 eV on average, or as much as their size. Of the 16 classical barriers on the curves, 8 were under 0.1 eV, and the rest were 0.12 to 2.3 eV. So a high barrier or a small cross-section here doesn't show that the real capture is slow."}, "known_error": "A random sample, of 69 levels of 25 defects, was repeated in HSE06 in a cell about twice as large, at one k-point. In gaps over 2 eV the levels moved by 0.3% of the gap on average, the relaxation energies by 1.5% of their mean and the barriers by 5% of theirs. In narrower gaps those were 1.3%, 7% and 27%, the last mostly in a few cases. Cross-sections typically moved under twofold, but at worst by over 10⁵ (in Ge). By the later, fuller set of those repeats, about one in nine distances between the minima, and one in seven Huang–Rhys factors, moved by 10% or more. Searching 26 crossings in all coordinates changed their barriers by about 20% of their mean, and lowered 5 by over 0.1 eV. In a small cell, VASP's HSE06 repeated 172 sums of the two relaxation energies to 0.3% of their mean in the wider gaps, and to 0.5% in the narrower. In one more it ended in another electronic state, and was 55% higher. A barrier that rests on an extended curve is rough. Searching 61 defects again, with three times the random moves, found a lower state at 7 of their 183 stable charges (4%).", "definitions": "Q is the mass-weighted distance along the straight line from the higher charge's minimum (x = 0) to the lower's (x = 1). A charge's relaxation energy is its energy at the other's structure above its own minimum. Its phonon energy is from the cell's curvature along Q about that minimum, and its Huang–Rhys factor counts the phonons in its relaxation. A barrier on the curves is the least classical energy at which the two states meet, with the carrier at its band's edge. Tunnelling or a crossing off the line can make a real activation energy far lower, and a repulsive centre's field adds to it. Marcus's is (released − λ)²/4λ, for the mean relaxation energy λ, where the two are within twofold. A capture is inverted if it releases more than the final charge's relaxation energy. Light's energies are vertical ones, between the level and that band's edge. They're given where they lie in the gap and both charges keep the carrier on the defect, and don't show that it glows. A width is at half height, for a Gaussian. It takes one vibration along the line for all those in the cell, and so is narrower than they would give wherever soft and stiff ones both take part. A cross-section is for direct capture by many phonons alone, into one final structure, and is the coefficient over √(3kT/m), with the density-of-states mass. It leaves out capture through excited or hydrogen-like states, other vibrations, Auger capture and light, so a real one can be far larger. The carrier is taken to be in its band, though many oxides trap holes by themselves. A host's atom between the sites, with an empty site beside it, has sometimes just swung aside by about 1 Å, with its bonds whole. A small v is a vacancy.", "notes_with_values_in_HSE06_unless_they_name_another_method": ["Some of these results are doubtful; see the notes after them."], "band_gap_eV": {"HSE06": 3.21, "DD-r²SCAN": 3.69, "HISS": 4.06, "r²SCAN": 2.36}, "level_above_valence_band_eV": {"HSE06": 0.1, "DD-r²SCAN": 0.35, "HISS": 0.38, "r²SCAN": -0.12}, "distance_between_the_minima_u½Å": {"HSE06": 1.41, "DD-r²SCAN": 1.55, "HISS": 1.88, "r²SCAN": 0.56}, "longest_move_of_an_atom_Å": {"HSE06": 0.08, "DD-r²SCAN": 0.09, "HISS": 0.12, "r²SCAN": 0.02}, "part_of_each_relaxation_energy_from_ions_beyond_the_cell_eV": 0.14, "states": [{"charge": 1, "net_spin_μB": 1, "structure_in_HSE06": "One Cd lies on a 4-fold site of Ga, with 4 N at 2.13 to 2.28 Å. One Ge lies on a 4-fold site of Ga, with 4 N at 1.83 to 1.89 Å. Those two atoms are 3.25 Å apart.", "relaxation_is_a_rough_one_from_an_extended_curve_in": "HSE06 and DD-r²SCAN", "relaxation_energy_eV": {"HSE06": 0.33, "DD-r²SCAN": 0.39, "HISS": 0.53, "r²SCAN": 0.18}, "phonon_energy_meV": {"HSE06": 30, "DD-r²SCAN": 31, "HISS": 31, "r²SCAN": 30}, "Huang_Rhys_factor": {"HSE06": 7.9, "DD-r²SCAN": 9.6, "HISS": 14.0, "r²SCAN": 2.7}}, {"charge": 0, "net_spin_μB": 0, "structure_in_HSE06": "One Cd lies on a 4-fold site of Ga, with 4 N at 2.16 to 2.21 Å. One Ge lies on a 4-fold site of Ga, with 4 N at 1.83 to 1.89 Å. Those two atoms are 3.24 Å apart.", "relaxation_energy_eV": {"HSE06": 0.46, "DD-r²SCAN": 0.53, "HISS": 0.68, "r²SCAN": 0.2}, "phonon_energy_meV": {"HSE06": 37, "DD-r²SCAN": 37, "HISS": 37, "r²SCAN": 39}, "Huang_Rhys_factor": {"HSE06": 10.0, "DD-r²SCAN": 12.0, "HISS": 16.0, "r²SCAN": 3.0}}], "electron_capture": {"reaction": "Cd_Ga–Ge_Ga(+1) + e⁻ → Cd_Ga–Ge_Ga(0)", "centre": "attractive", "energy_released_eV": {"HSE06": 3.11, "DD-r²SCAN": 3.34, "HISS": 3.68, "r²SCAN": 2.48}, "barrier_rests_on_an_extended_curve_in": "r²SCAN", "barrier_on_the_curves_eV": {"HSE06": "over 2.5", "DD-r²SCAN": "over 2.5", "HISS": "over 2.5", "r²SCAN": "over 2.5"}, "Marcus's_barrier_eV": {"HSE06": "over 2.5", "DD-r²SCAN": "over 2.5", "HISS": "over 2.5", "r²SCAN": "over 2.5"}, "emitted_light_eV": {"HSE06": 2.65, "DD-r²SCAN": 2.82, "HISS": 3.0, "r²SCAN": 2.28}, "its_width_at_0_K_eV": {"HSE06": 0.38, "DD-r²SCAN": 0.4, "HISS": 0.43, "r²SCAN": 0.3}, "doubts_on_the_cross_section": "In HSE06 the capture releases over three times its relaxation energy, where one vibration gives far too little, and other routes usually take over. The coupling along the line is very weak, as it is where symmetry forbids it, so other vibrations, or a band just past the edge, may carry the capture. An attractive centre often captures much faster through its hydrogen-like states.", "direct_multiphonon_cross_section_at_300_K_cm²": {"HSE06": "under 1e-24", "DD-r²SCAN": "under 1e-24", "HISS": "under 1e-24", "r²SCAN": "under 1e-24"}, "in_HSE06": {"coupling_eV_per_u½Å": 0.0001, "coupling_taken_at": "Cd_Ga–Ge_Ga(+1)", "Sommerfeld_factor_at_300_K": 7.4}}, "hole_capture": {"reaction": "Cd_Ga–Ge_Ga(0) + h⁺ → Cd_Ga–Ge_Ga(+1)", "centre": "neutral", "energy_released_eV": {"HSE06": 0.1, "DD-r²SCAN": 0.35, "HISS": 0.38, "r²SCAN": -0.12}, "barrier_rests_on_an_extended_curve_in": "DD-r²SCAN", "barrier_on_the_curves_eV": {"HSE06": 0.05, "DD-r²SCAN": 0.0, "HISS": 0.01}, "Marcus's_barrier_eV": {"HSE06": 0.06, "DD-r²SCAN": 0.01, "HISS": 0.02, "r²SCAN": 0.12}, "absorbed_light_that_frees_the_carrier_eV": {"HSE06": 0.56, "DD-r²SCAN": 0.88, "HISS": 1.05, "r²SCAN": 0.08}, "direct_multiphonon_cross_section_at_300_K_cm²": {"HSE06": 2.6e-16, "DD-r²SCAN": 1.8e-15, "HISS": 1.4e-15, "r²SCAN": 9.5e-19}, "its_range_among_the_hybrids_in_decades": 0.8, "in_HSE06": {"coupling_eV_per_u½Å": 0.013, "coupling_taken_at": "Cd_Ga–Ge_Ga(+1)", "Sommerfeld_factor_at_300_K": 1.0, "coefficient_at_300_K_cm³_per_s": 2.6e-09, "cross_section_cm²": {"150 K": 3.1e-16, "450 K": 2.5e-16}, "its_activation_energy_near_300_K_eV": 0.0}}, "agreement_between_methods": {"the_level_lies": {"in the gap's lower half": "HSE06, DD-r²SCAN and HISS", "outside the gap": "r²SCAN"}, "the_lower_barrier_on_the_curves_is": {"the hole's": "HSE06, DD-r²SCAN, HISS and r²SCAN"}, "the_electron's_capture_is": {"inverted": "HSE06, DD-r²SCAN, HISS and r²SCAN"}, "the_hole's_capture_is": {"not inverted": "HSE06, DD-r²SCAN, HISS and r²SCAN"}, "range_of_λ_among_the_hybrids_as_percent_of_its_mean": 43}, "atoms_in_HSE06": {"orbital_that_takes_the_carrier": "By Löwdin's projections at x = 0.5 and one k-point, which can make like atoms differ, it has 42% on N7 (mostly p), 7% on N6 (mostly p), 7% on N5 (mostly p) and 5% on Cd1 (mostly d), and 10% on the half of the atoms that is furthest from the defect.", "bonds_and_near_distances_that_change_most_Å_from_+1_to_0": ["N7–Cd1 2.277 → 2.172", "N7–Ga1 1.944 → 1.888", "Ga3–N7 1.950 → 1.900", "N7–Ga2 1.954 → 1.904", "N1–Cd1 2.174 → 2.212", "N6–Cd1 2.135 → 2.168"], "columns": "atom | place at x = 0, in Å from the defect's middle | move to x = 1, in Å | moments at x = 0 and 1, in μB | Bader charges likewise", "nearest_atoms": ["Cd1 | 0.82 1.40 -0.03 | 0.00 0.00 0.08 | 0.07 0.00 | 1.04 1.01", "Ge1 | -0.82 -1.40 0.03 | 0.00 0.01 0.00 | 0.00 0.00 | 2.12 2.12", "N1 | -0.96 0.30 -0.62 | 0.00 0.00 -0.02 | 0.02 0.00 | -1.64 -1.66", "N2 | -2.35 -2.31 -0.57 | 0.00 0.00 0.00 | 0.00 0.00 | -1.68 -1.68", "N3 | 0.74 -2.26 -0.57 | 0.00 0.00 0.00 | 0.00 0.00 | -1.68 -1.68", "N4 | -0.79 -1.38 1.92 | 0.00 0.01 0.00 | 0.00 0.00 | -1.68 -1.68", "N5 | 0.81 3.44 -0.64 | 0.00 0.00 -0.03 | 0.06 0.00 | -1.61 -1.65", "N6 | 2.58 0.36 -0.64 | 0.00 0.00 -0.03 | 0.06 0.00 | -1.62 -1.66", "N7 | 0.82 1.39 2.25 | -0.01 0.00 -0.03 | 0.51 0.00 | -1.36 -1.66", "Ga1 | -0.84 0.45 2.65 | 0.05 0.03 0.01 | 0.01 0.00 | 1.69 1.69", "Ga2 | 0.81 3.30 2.66 | 0.00 -0.06 0.01 | 0.01 0.00 | 1.69 1.69", "Ga3 | 2.47 0.44 2.66 | -0.06 0.03 0.01 | 0.01 0.00 | 1.69 1.69"]}, "curves_in_HSE06": {"columns": "x | Q in u½Å | the cell's energy in eV above its own minimum, of Cd_Ga–Ge_Ga(+1) | of Cd_Ga–Ge_Ga(0). Brackets mark a point that the curve leaves out, as one charge's electrons are changing their state there or before it, and a dash one that wasn't obtained.", "points": ["-3.42 | -4.83 | 2.590 | 5.322", "-2.50 | -3.53 | 1.395 | 3.469", "-1.64 | -2.32 | 0.602 | 2.051", "-0.83 | -1.17 | 0.152 | 1.020", "0.00 | 0.00 | 0.000 | 0.316", "0.25 | 0.35 | 0.013 | 0.180", "0.50 | 0.71 | 0.049 | 0.081", "0.75 | 1.06 | 0.105 | 0.020", "1.00 | 1.41 | (0.169) | 0.000", "1.66 | 2.34 | (0.385) | 0.147", "2.32 | 3.27 | – | 0.613", "2.97 | 4.19 | – | 1.414", "3.63 | 5.12 | – | 2.617"]}, "host_crystal": {"primitive_cell_Å": ["3.1839 0.0000 0.0000", "-1.5920 2.7574 0.0000", "0.0000 0.0000 5.1846"], "supercell_matrix": [[3, -1, 1], [-2, -3, 2], [1, -2, -2]], "nearest_image_Å": 12.6, "means_over_directions_in_r²SCAN": {"optical_permittivity": 5.43, "static_permittivity": 9.95, "mean_longitudinal_optical_phonon_meV": 91}, "masses_of_one_band_and_valley_in_HSE06": {"electron": {"density_of_states": 0.2, "harmonic_mean": 0.2}, "hole": {"density_of_states": 1.4, "harmonic_mean": 0.51}}}, "notes_on_the_results": {"notes_with_values_in_HSE06_unless_they_name_another_method": ["In r²SCAN the level lies outside the gap, so one of the two charges would give up its carrier to a band.", "In r²SCAN part of the carrier's orbital lies far from the defect's middle, so its values may depend on the cell's size."]}, "run_times": ["HSE06 relaxation and search for lower electronic states in our DFT code, 3 runs (156 atoms): 23 to 26 s each on one H100.", "HSE06 in our DFT code: both charges' relaxations, the points of both curves, and the searches for lower electronic states (156 atoms): 192 s on one H100.", "HSE06 relaxation of the perfect supercell, and band edges in the primitive cell, in our DFT code (156 atoms): 19 s on one H200.", "HSE06 electron–phonon couplings with the band edges in our DFT code (156 atoms): 131 s on one H100.", "DD-r²SCAN in our DFT code: both charges' relaxations, the points of both curves, and the searches for lower electronic states (156 atoms): 217 s on one H100.", "DD-r²SCAN relaxation of the perfect supercell, and band edges in the primitive cell, in our DFT code (156 atoms): 17 s on one H200.", "HISS in our DFT code: both charges' relaxations, the points of both curves, and the searches for lower electronic states (156 atoms): 343 s on one H100.", "HISS relaxation of the perfect supercell, and band edges in the primitive cell, in our DFT code (156 atoms): 28 s on one H200.", "r²SCAN in our DFT code: both charges' relaxations, the points of both curves, and the searches for lower electronic states (156 atoms): 553 s on 32 vCPUs (Intel Xeon 6975P-C).", "r²SCAN relaxation of the perfect supercell, and band edges in the primitive cell, in our DFT code (156 atoms): 12 s on one H200."]}